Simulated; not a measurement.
{"formula": "LaNi2Si", "space_group": "R-3m", "property": "optical response and colour of a metal", "method": {"name": "r²SCAN", "program": "dft", "known_error": "In our tests on 21 metals, its reflectance near 633 nm missed the measured one by 4 percentage points in the median, but by 19 to 28 in copper, TiN and AuAl₂, and in an earlier test by 38 in VN."}, "notes": ["The spectrum is that of independent particles, without local fields or spin–orbit coupling. The free electrons' damping isn't calculated, but taken as 0.1 eV. The transitions between bands are smeared by 0.1 eV, and their lifetimes, which would smooth peaks and dips, are left out.", "A reflectance is a flat surface's at normal incidence, and the colour is that of its mirror reflection in daylight. They and ε are means over polarisations. The film is free-standing and has that mean ε, and the sunlight is AM1.5G. The sphere is far smaller than the wavelength, and a value for a range is a mean over photon energy.", "r²SCAN misplaces the f levels of La, so the transitions from or to them are unreliable.", "The lowest plasmon is taken as the first energy at which ε₁ rises through zero with an ε₂ under 2, or under 5 if that zero is sharp. The strongest peak of energy loss can lie far higher. Over 8 eV ε₁ often grazes zero, so the plasmon can be many eV wide, and another zero could have counted. Its energy hasn't been tested against measurement."], "values": {"unscreened_plasma_energy_of_free_electrons_eV": 4.97, "least_unscreened_plasma_energy_over_polarisations_eV": 3.2, "polarisation_of_plasmon_and_onset": "across c", "lowest_plasmon_eV": 13.68, "interband_onset_eV": null, "reflectance_percent": {"450 nm": 48, "550 nm": 53, "633 nm": 60, "650 nm": 61}, "permittivity_at_633_nm": {"ε1": -7.1, "ε2": 16}, "interband_ε2": {"0.5 eV": 40, "0.75 eV": 29, "1 eV": 21, "1.25 eV": 21, "1.5 eV": 26, "2 eV": 15, "3 eV": 10, "5 eV": 6.5}, "plasmonic_quality_−ε1/ε2_at_633_nm": 0.44, "colour_CIELAB": {"L*": 79, "a*": 3, "b*": 7, "C*": 7}, "sunlight_absorbed_by_an_opaque_piece_percent": 40, "daylight_through_a_10_nm_film_percent": 33, "width_of_hyperbolic_range_eV": 0.0, "absorption_of_a_small_sphere_in_water_um2_per_um3": {"400 to 700 nm": 21, "700 to 1350 nm": 5.3}, "mean_interband_ε2_from_800_to_2500_nm": 26}, "structure": {"cell": {"a": 3.985, "c": 15.147}, "sites": [["La", "3a", 0, 0, 0], ["Ni", "6c", 0, 0, 0.1977], ["Si", "3b", 0, 0, 0.5]], "relaxed_in": "r²SCAN", "starting_structure": "a measured one from the Crystallography Open Database"}, "ground_state": {"method": "r²SCAN", "program": "dft", "energy_above_hull_meV_per_atom": 0, "magnetic_order": "none"}, "notes_on_the_results": {"notes": ["The free electrons' plasma energy is 4.97 eV (5.7 across c and 3.2 along c). The plasmon is given for light polarised across c, where the crystal conducts best. That polarisation's ε₁ first rises through zero at 3.83 eV, but with an ε₂ of 5.9 that is too damped to count as a plasmon. The lowest zero that is sharp, or has little loss, is the plasmon at 13.68 eV.", "Up to 8 eV, the mean ε₂ of the transitions between bands has local peaks of 27 at 1.5 eV and 6.4 at 7.0 eV. For light polarised across c, the ε₂ of the transitions between bands is already over 1 at 0.3 eV, the lowest energy that is looked at, so no onset is given. A clear window, in which it stays under 1 just above the plasmon, is looked for only where the plasmon lies under 5 eV.", "At 633 nm, by axis, ε is −9.2 + 17i across c and −3.0 + 16i along c. Depending on the polarisation, it reflects 64% across c and 54% along c, a contrast of 10 points.", "The absorption of a small sphere of it in water has no strong, clear peak between 0.5 and 5 eV, but rises to 60 μm² per μm³ by 5 eV. The sphere's plasmon needs ε₁ near −3.5 and a small ε₂.", "From 4.72 eV to 6.65 eV, ε₁ is negative for one polarisation and positive for another, and that is the widest of several such stretches. But to count as hyperbolic it has to be larger in size than ε₂ in both, and no such range is 0.05 eV wide. Within that stretch it comes nearest at 6.13 eV, where ε is −1.5 + 4.8i across c and 1.6 + 5.2i along c."]}, "run_times": {"this_property": ["r²SCAN single point with independent-particle optics (4 atoms, 1,323 k-points, 44 empty bands): 24 min on 4 vCPUs (AMD EPYC)."]}}